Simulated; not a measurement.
{"title": "The residual resistivity of Co (hcp) with C between the sites, 3.1 for each 100 of all its sites", "composition, at.%": {"Co": 97.0, "C": 3.0}, "the perfect crystal": "Co (hcp), P6_3/mmc (194)", "series": ["The residual resistivity of Co (hcp) with C between the sites", "The residual resistivity of Co (hcp) with defects, about 3 for each 100 of all the crystal's sites", "The residual resistivity of conductors with C between the sites, about 3 for each 100 of all the crystal's sites"], "method": "The Kubo–Greenwood formula, summed by our own script on the levels and velocities of plane-wave PAW DFT in VASP 6.6.1, in PBEsol, r²SCAN and LDA, all on structures that PBEsol relaxed at 520 eV on 2×2×2 k-points. Each method has one self-consistent run on each cell, on 8 other inequivalent k-points, at 400 eV, with a Gaussian smearing of 0.1 eV and the PBE PAW datasets C and Co. The moments are collinear and began parallel, but were free to turn over, and no other magnetic order was tried. Each spin's resistivity is fitted alone, and the two are combined in parallel, as if no spin flipped. PBEsol comes first, since r²SCAN tends to overestimate metals' moments. A periodic cell conducts perfectly by itself, so each one's conductivity, as a mean over directions, was summed with an added scattering rate η of 0.1 to 0.5 eV (a Lorentzian's half width), and fitted to 1/(ρ + aη) + cη. The result is the cells' mean ρ, and the extrapolation is our own. The atoms are at rest, so it leaves out phonons, as well as grain boundaries, surfaces, spin–orbit coupling and localisation beyond the cell.", "structures found by": "Three supercells of different shapes each had 192 Co sites. In each, 6 C atoms were put at random, but at least 2.45 Å apart, on images of one place. That place is the lowest that the learned potential PET-MAD found for a lone one, by relaxing it from 4 holes and points between neighbours. Each cell was shaken and relaxed on PET-MAD, and PBEsol then relaxed its atoms and its cell. The disorder is frozen in, and wasn't annealed. We didn't calculate whether the crystal would hold so much, or would hold it in this form, so a real film may instead have other defects, clusters or a second phase.", "our tests": "We compared about 680 of our results with about 3 defects for each 100 sites, in PBEsol, with the dilute limit by another method and program, which they needn't match exactly. In hosts with ample carriers, about 530 defects with no spin gave a median of 0.99 times that limit, with four fifths between 0.78 and 1.22 times, and all between 0.3 and 2.5. Another 70 weak scatterers, whose limit is under 5 µΩ·cm, gave 0.8 to 2.3 times, and 34 that were run with spin 0.2 to 1.9. In semimetals and other hosts with few carriers, 46 gave 0.1 to 3.3 times. That leaves out the cases that we call unresolved and ten whose guests lay in another place, and no larger amount was compared. The functionals share these errors, so their spread is no bound on them.", "lab check": "This method narrowly passed its lab check on crystals. r²SCAN (or PBEsol, for three with moments) was off by a factor of 1.32 on average, where our limit for passing is 1.35, against the measured residual resistivities of 21 crystals with 2 to 26% of vacancies or solutes. It gave 0.6 to 1.3 times the measured value, but 3.5 times for one nitride whose perfect crystal is unstable. It put in the right order all ten pairs that differ only in amount, and whose measured values differ by over 20%. None had interstitials or exchanged atoms, and none was of NiAl, TiN, Ru, Mo, Rh or Ir.", "doubts": ["Its moments began parallel, and its electrons' spins never flip. Unaligned moments or spin–orbit coupling could raise the value. r²SCAN tends to overestimate metals' moments.", "Some of these results are doubtful; see the notes after them."], "results": {"PBEsol": {"the residual resistivity, in µΩ·cm": 15.7, "the same from each cell alone, µΩ·cm": [14.2, 16.5, 16.3], "the same from η of 0.2 to 0.6 eV, µΩ·cm": 18.5, "the same for each spin alone, along the starting moments and against them, as a mean over the cells with spin, µΩ·cm": [26, 41], "the same for the perfect crystal, which should give zero, µΩ·cm": 0.3, "the perfect crystal's for each spin alone, µΩ·cm": [0.3, 3.0], "states at the Fermi level, per eV and atom": 0.85, "the perfect crystal's states there": 0.84, "mean and largest size of an atom's moment, μB": [1.47, 1.67], "each cell's net moment and the sum of its atoms' moments' sizes, μB": [[290.6, 291.5], [289.6, 290.5], [289.5, 290.5]]}, "r²SCAN": {"the residual resistivity, in µΩ·cm": 20.3, "the same from each cell alone, µΩ·cm": [21.6, 18.6, 20.7], "the same from η of 0.2 to 0.6 eV, µΩ·cm": 23.0, "the same for each spin alone, along the starting moments and against them, as a mean over the cells with spin, µΩ·cm": [35, 49], "the same for the perfect crystal, which should give zero, µΩ·cm": 0.0, "the perfect crystal's for each spin alone, µΩ·cm": [0.0, 4.3], "states at the Fermi level, per eV and atom": 0.76, "the perfect crystal's states there": 0.76, "mean and largest size of an atom's moment, μB": [1.69, 1.9], "each cell's net moment and the sum of its atoms' moments' sizes, μB": [[332.9, 334.0], [333.2, 334.3], [332.8, 333.8]]}, "LDA": {"the residual resistivity, in µΩ·cm": 12.9, "the same from each cell alone, µΩ·cm": [11.1, 14.0, 13.5], "the same from η of 0.2 to 0.6 eV, µΩ·cm": 16.1, "the same for each spin alone, along the starting moments and against them, as a mean over the cells with spin, µΩ·cm": [19, 39], "the same for the perfect crystal, which should give zero, µΩ·cm": 0.6, "the perfect crystal's for each spin alone, µΩ·cm": [0.8, 2.5], "states at the Fermi level, per eV and atom": 0.87, "the perfect crystal's states there": 0.88, "mean and largest size of an atom's moment, μB": [1.41, 1.59], "each cell's net moment and the sum of its atoms' moments' sizes, μB": [[278.3, 279.2], [277.9, 278.6], [278.2, 279.0]]}}, "the methods' range, as % of their mean": 45, "the resistivity over the number of defects for each 100 of all the sites, µΩ·cm": {"PBEsol": 5.0, "r²SCAN": 6.5, "LDA": 4.1}, "each element's rough share of the states at the Fermi level within the atoms' spheres, in PBEsol, %": {"Co": 100, "C": 0}, "the relaxed cells, in PBEsol": {"density, g/cm³": 9.35, "the perfect crystal's density, g/cm³": 9.47, "swelling over the perfect crystal with as many sites, % by volume (unsure by 0.5 points or more)": 1.9, "a guest's mean number of host atoms within 1.25 times its distance from the second nearest": {"Co": 6.0}, "the largest principal strain of any cell against the perfect crystal, at equal volumes, % (unsure by up to 2 points)": 0.1, "rms move of the atoms from their sites, Å": 0.05, "shortest and typical distance from an atom of the first element to the nearest of the second, Å": {"C–C": [2.57, 4.19], "C–Co": [1.8, 1.83], "Co–Co": [2.32, 2.41]}}, "the first cell": {"vectors, Å": [[11.108, 2.139, 3.99], [4.935, -0.003, -11.964], [-2.469, 12.838, 0.002]], "atoms, Å": [["C", 3.7, 2.14, -5.98], ["C", 4.92, 12.83, -7.97], ["C", 6.16, 6.42, -1.99], ["C", 12.34, 4.27, -5.98], ["C", 8.64, 6.43, 2.0], ["C", 4.94, 12.83, -1.99], ["Co", 4.93, 1.42, -11.0], ["Co", 6.13, 0.74, -9.07], ["Co", 1.23, 3.58, -2.97], ["Co", 2.46, 2.85, -1.0], ["Co", 6.17, 3.57, -10.97], ["Co", 7.41, 2.88, -9.0], ["Co", 4.95, 5.73, -10.95], ["Co", 6.17, 5.0, -8.98], ["Co", 3.7, 7.85, -10.96], ["Co", 4.94, 7.15, -8.97], ["Co", 3.73, 3.66, -7.01], ["Co", 5.0, 2.9, -4.93], ["Co", 3.69, 3.58, -2.97], ["Co", 4.92, 2.84, -0.99], ["Co", 3.7, 3.57, 0.99], ["Co", 9.86, 2.84, -8.99], ["Co", 2.46, 5.73, -6.98], ["Co", 3.68, 5.03, -5.0], ["Co", 2.45, 5.71, -2.99], ["Co", 3.66, 4.98, -0.99], ["Co", 2.46, 5.71, 1.0], ["Co", 8.63, 5.0, -8.98], ["Co", 1.22, 7.84, -2.99], ["Co", 2.45, 7.13, -0.99], ["Co", 6.17, 7.85, -10.96], ["Co", 7.4, 7.13, -8.97], ["Co", 0.0, 9.98, -2.99], ["Co", 1.24, 9.27, -1.0], ["Co", 4.94, 9.96, -10.99], ["Co", 6.17, 9.26, -8.98], ["Co", 3.69, 12.11, -10.99], ["Co", 4.94, 11.33, -9.03], ["Co", 6.19, 3.6, -7.0], ["Co", 7.41, 2.89, -4.99], ["Co", 6.18, 3.56, -2.98], ["Co", 7.41, 2.87, -0.98], ["Co", 6.16, 3.54, 1.01], ["Co", 12.34, 2.82, -8.98], ["Co", 4.94, 5.73, -6.99], ["Co", 6.17, 5.0, -5.01], ["Co", 4.86, 5.68, -3.05], ["Co", 6.14, 4.91, -0.96], ["Co", 4.91, 5.7, 1.02], ["Co", 11.07, 4.98, -8.97], ["Co", 3.7, 7.84, -6.98], ["Co", 4.92, 7.15, -5.01], ["Co", 3.67, 7.86, -3.0], ["Co", 4.86, 7.17, -0.94], ["Co", 3.68, 7.85, 1.02], ["Co", 9.86, 7.14, -8.96], ["Co", 2.46, 9.96, -6.98], ["Co", 3.7, 9.26, -4.99], ["Co", 2.46, 9.97, -2.98], ["Co", 3.69, 9.27, -0.98], ["Co", 2.46, 9.98, 1.0], ["Co", 8.64, 9.27, -8.96], ["Co", 1.22, 12.08, -6.99], ["Co", 2.44, 11.37, -4.97], ["Co", 1.22, 12.1, -2.97], ["Co", 2.44, 11.39, -0.98], ["Co", 1.24, 12.11, 0.98], ["Co", 7.43, 11.39, -8.98], ["Co", 2.45, 1.41, -2.97], ["Co", 3.69, 0.7, -1.0], ["Co", 7.41, 1.44, -10.99], ["Co", 6.23, 13.58, -9.02], ["Co", 8.64, 3.58, -6.99], ["Co", 9.85, 2.83, -4.98], ["Co", 8.65, 3.57, -2.98], ["Co", 9.88, 2.85, -0.99], ["Co", 8.64, 3.53, 1.0], ["Co", 9.89, 2.82, 2.97], ["Co", 7.41, 5.71, -6.98], ["Co", 8.65, 4.99, -5.01], ["Co", 7.47, 5.67, -3.05], ["Co", 8.66, 4.96, -1.0], ["Co", 7.34, 5.66, 0.97], ["Co", 8.65, 4.91, 3.03], ["Co", 6.17, 7.85, -6.99], ["Co", 7.42, 7.15, -5.01], ["Co", 6.17, 7.92, -3.05], ["Co", 7.47, 7.18, -0.96], ["Co", 6.13, 7.88, 1.01], ["Co", 12.27, 7.2, -8.93], ["Co", 4.93, 9.94, -6.98], ["Co", 6.17, 9.28, -5.01], ["Co", 4.93, 9.96, -3.0], ["Co", 6.17, 9.3, -0.98], ["Co", 4.93, 9.98, 1.03], ["Co", 11.09, 9.29, -8.96], ["Co", 3.63, 12.07, -6.92], ["Co", 4.93, 11.38, -4.98], ["Co", 3.63, 12.08, -3.03], ["Co", 4.93, 11.34, -0.93], ["Co", 3.69, 12.11, 1.02], ["Co", 9.87, 11.41, -8.96], ["Co", 4.98, 1.4, -7.03], ["Co", 6.18, 0.71, -4.98], ["Co", 4.91, 1.43, -2.98], ["Co", 3.63, 13.58, -0.94], ["Co", 4.93, 1.43, 0.99], ["Co", 8.64, 13.54, -8.97], ["Co", 11.04, 3.53, -7.04], ["Co", 12.32, 2.75, -4.95], ["Co", 11.09, 3.56, -2.98], ["Co", 12.32, 2.82, -0.98], ["Co", 11.11, 3.56, 1.0], ["Co", 1.23, 0.7, -1.01], ["Co", 9.85, 5.73, -6.99], ["Co", 11.04, 5.03, -4.93], ["Co", 9.87, 5.72, -2.97], ["Co", 11.12, 4.99, -1.01], ["Co", 9.94, 5.67, 0.95], ["Co", 0.03, 2.84, -1.0], ["Co", 8.64, 7.85, -6.97], ["Co", 9.87, 7.14, -4.98], ["Co", 8.67, 7.87, -3.0], ["Co", 9.9, 7.15, -1.0], ["Co", 8.66, 7.94, 0.97], ["Co", 9.94, 7.18, 3.05], ["Co", 7.41, 9.97, -6.98], ["Co", 8.64, 9.27, -4.99], ["Co", 7.41, 9.98, -2.99], ["Co", 8.65, 9.29, -1.01], ["Co", 7.4, 9.99, 1.01], ["Co", 8.64, 9.31, 3.01], ["Co", 6.23, 12.08, -6.93], ["Co", 7.43, 11.39, -4.99], ["Co", 6.24, 12.08, -3.04], ["Co", 7.43, 11.39, -0.98], ["Co", 6.18, 12.12, 1.02], ["Co", 7.41, 11.41, 3.0], ["Co", 7.42, 1.5, -6.93], ["Co", 6.19, 13.55, -4.98], ["Co", 7.41, 1.5, -3.04], ["Co", 6.24, 13.58, -0.93], ["Co", 7.41, 1.42, 1.02], ["Co", 6.18, 13.54, 3.0], ["Co", 13.64, 3.49, -7.01], ["Co", 3.73, 0.68, -8.99], ["Co", 13.51, 3.51, -3.02], ["Co", 3.7, 0.63, -4.93], ["Co", 12.32, 5.79, -7.0], ["Co", 13.64, 5.04, -4.95], ["Co", 12.32, 5.74, -2.98], ["Co", 2.41, 2.89, -4.92], ["Co", 11.09, 7.87, -6.96], ["Co", 12.34, 7.17, -4.97], ["Co", 11.11, 7.86, -2.98], ["Co", 1.23, 5.01, -4.99], ["Co", 11.13, 7.87, 1.0], ["Co", 1.23, 5.0, -0.99], ["Co", 9.87, 9.99, -6.97], ["Co", 11.1, 9.28, -4.98], ["Co", 9.87, 9.99, -2.99], ["Co", 11.1, 9.28, -1.0], ["Co", 9.87, 10.0, 1.0], ["Co", 0.0, 7.14, -0.99], ["Co", 8.65, 12.11, -6.98], ["Co", 9.88, 11.41, -4.98], ["Co", 8.65, 12.11, -2.98], ["Co", 9.88, 11.41, -0.99], ["Co", 8.64, 12.12, 1.01], ["Co", -1.23, 9.27, -1.0], ["Co", 9.9, 1.43, -6.97], ["Co", 8.64, 13.52, -4.98], ["Co", 7.44, 14.27, -2.99], ["Co", 8.65, 13.54, -0.98], ["Co", 7.42, 14.26, 1.02], ["Co", 8.65, 13.53, 3.0], ["Co", 14.85, 5.72, -6.97], ["Co", 4.95, 2.86, -9.0], ["Co", 13.57, 7.88, -6.96], ["Co", 3.71, 5.02, -8.98], ["Co", 12.34, 9.99, -6.96], ["Co", 2.47, 7.14, -8.97], ["Co", 12.34, 9.98, -2.99], ["Co", 2.46, 7.14, -4.99], ["Co", 11.12, 12.11, -6.97], ["Co", 12.34, 11.4, -4.98], ["Co", 11.11, 12.11, -2.98], ["Co", 1.23, 9.26, -4.98], ["Co", 9.88, 14.22, -6.99], ["Co", 11.11, 13.53, -4.98], ["Co", 9.87, 14.23, -2.97], ["Co", 0.0, 11.39, -4.97], ["Co", 9.87, 14.25, 1.01], ["Co", -0.01, 11.4, -1.0], ["Co", 13.58, 12.11, -6.98], ["Co", 3.7, 9.26, -8.98], ["Co", 12.36, 14.24, -6.98], ["Co", 2.45, 11.38, -8.99]]}, "notes_on_the_results": {"doubts": ["In LDA a higher range of η moves the value by over 20%.", "The methods differ by over 30%."]}, "run_times": ["relaxations with the learned potential PET-MAD, and not DFT, 5 runs (57 to 198 atoms): 23 to 40 s each on 4 vCPUs (AMD EPYC, Intel Xeon).", "PBEsol test for moments, in VASP, 4 runs (192 to 198 atoms): 2,426 to 3,696 s each on 32 vCPUs (AMD EPYC, Intel Xeon).", "PBEsol relaxation, in VASP, 8 runs (192 to 198 atoms): 1,234 to 8,211 s each on 32 vCPUs (AMD EPYC).", "r²SCAN single point with optical matrix elements, in VASP, 6 runs (192 to 198 atoms): 5,878 to 11,430 s each on 32 vCPUs (AMD EPYC, Intel Xeon).", "PBEsol single point with optical matrix elements, in VASP, 6 runs (192 to 198 atoms): 4,151 to 9,284 s each on 32 vCPUs (AMD EPYC).", "LDA single point with optical matrix elements, in VASP, 6 runs (192 to 198 atoms): 5,882 to 11,448 s each on 32 vCPUs (AMD EPYC, Intel Xeon)."]}